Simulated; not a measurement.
{"formula": "Y8Te", "space_group": "P-62m", "property": "magnetic moments under pressure", "method": {"name": "r²SCAN, from cells of slightly less and more volume with the shape and atoms relaxed, at 0 K", "program": "dft", "known_error": "In our tests of r²SCAN on three strongly magnetic metals, the net moment's fall with pressure was within 12% of the measured one in two of them, but three times too small in YFe₂, and in 29 crystals whose d ln m/d ln V was 1 or more, another meta-GGA found no magnetic order in half, and typically differed by a factor of two in the rest."}, "notes": ["The values leave out spin–orbit coupling."], "caution": "The crystal's structure or ground state is in some doubt; see the notes after the results.", "structure": {"cell": {"a": 9.306, "c": 3.854}, "sites": [["Y", "2c", "1/3", "2/3", 0], ["Y", "3f", 0.2682, 0, 0], ["Y", "3g", 0.6104, 0, 0.5], ["Te", "1b", 0, 0, 0.5]], "relaxed_in": "r²SCAN", "starting_structure": "a calculated one from the Open Quantum Materials Database"}, "values": {"log_moment_slope_with_log_volume": 1.44, "hydrostatic_bulk_modulus_GPa": 44.6}, "ground_state": {"method": "r²SCAN", "program": "dft", "energy_above_hull_meV_per_atom": 16, "magnetic_order": "antiferromagnetic"}, "notes_on_the_results": {"notes": ["With 2% less and more volume (steps of 0.02 in ln V), and the shape and atoms relaxed, in the same magnetic order, the pressure changes by +0.92 and −0.86 GPa, which is a bulk modulus of 44.6 GPa. Each 1% of volume changes a by 0.33% and c by 0.33%.", "The integral of the spin density's size, which is 0.22 μB per atom, changes by −2.97% when squeezed and by +2.81% when stretched, so d ln m/d ln V is 1.44.", "The remaining notes are on the crystal's structure and ground state.", "DFT often gives a metal weak moments that the real one lacks, so this one's may not be real."]}, "run_times": {"this_property": ["r²SCAN relaxation in a fixed cell, 5 runs (9 atoms, 351 k-points, spin-polarised): from 45 s (1 step) to 71 s (3 steps) on 16 vCPUs (AMD EPYC), summing to 4.8 min."]}}